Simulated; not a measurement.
{"formula": "PbNi(SeO3)2", "space_group": "Cmc2_1", "property": "electronic permittivity and Born charges", "method": {"name": "HSE06 perturbation theory, with the ions held, on the structure from r²SCAN+U (U = 2.4 eV on Ni), in its magnetic order and averaged over that order's domains", "program": "dft", "known_error": "In our tests of HSE06 on 15 magnetic insulators, beside four in which it gave no value or didn't finish, the electronic permittivity was typically 6% from the measured one, and no crystal's mean error was much over 10%, except in two compounds of Eu, whose values were 20 and 51% too high."}, "notes": ["The indices and the reflectance, at normal incidence, hold well below the gap and above the vibrations, and the polarisability is by Clausius and Mossotti's relation. A single permittivity is a mean over directions, and the single index and the reflectance follow from the mean electronic permittivity. The principal indices are listed lowest first, and the birefringence is their spread.", "Tensors have x along a and y in the plane of a and b, and a Born tensor is that of the atom at its site's listed position, with a row for each direction of the field. An element's sites are numbered in the structure's order.", "The structure's stability wasn't tested in HSE06.", "The values leave out spin–orbit coupling.", "The remaining notes are on the crystal's structure and ground state.", "A real form can lie above another if it is made at high pressure or temperature. DFT can also misrank two forms, as r²SCAN puts rutile above anatase, and hcp Co above bcc.", "In our tests on oxides of divalent Mn or Ni, the gap in r²SCAN with a U was mostly too narrow, by up to 1.8 eV.", "With spin–orbit coupling a gap in r²SCAN+U is usually too narrow, so it needn't be nearer the real one than the gap without.", "r²SCAN+U can choose the wrong magnetic order, or give one to a crystal that really has none."], "caution": "The crystal's structure or ground state is in some doubt; see the notes after the results.", "values": {"electronic_permittivity": 3.89, "refractive_index": 1.97, "principal_refractive_indices": [1.901, 2.0, 2.014], "birefringence": 0.113, "reflectance_below_the_gap": 0.107, "electronic_polarisability_Å3_per_formula_unit": 17.0, "electronic_permittivity_tensor": [[4.06, 0, 0], [0, 4.0, 0], [0, 0, 3.61]], "born_charges_e": [{"site": "Pb", "mean": 3.41, "tensor": [[3.38, 0, 0], [0, 3.16, 0.32], [0, 0.14, 3.7]]}, {"site": "Ni", "mean": 2.35, "tensor": [[2.63, 0, 0], [0, 2.51, -0.26], [0, 0.02, 1.92]]}, {"site": "Se1", "mean": 2.82, "tensor": [[3.61, 0, 0], [0, 2.7, -0.67], [0, -1.12, 2.17]]}, {"site": "Se2", "mean": 2.74, "tensor": [[3.0, 0, 0], [0, 3.64, 0.11], [0, 0.07, 1.58]]}, {"site": "O1", "mean": -1.93, "tensor": [[-1.27, 0, 0], [0, -2.04, 1.02], [0, 0.58, -2.47]]}, {"site": "O2", "mean": -1.84, "tensor": [[-1.63, 0, 0], [0, -2.73, 0.84], [0, 0.06, -1.15]]}, {"site": "O3", "mean": -1.85, "tensor": [[-2.14, 0.15, -0.31], [0.26, -2.17, 0.56], [0.1, 0.31, -1.23]]}, {"site": "O4", "mean": -1.94, "tensor": [[-2.72, -1.16, -0.12], [-0.82, -1.45, -0.26], [0.48, 0.2, -1.65]]}]}, "structure": {"cell": {"a": 5.479, "b": 9.211, "c": 11.519}, "sites": [["Pb", "4a", 0, 0.1727, 0], ["Ni", "4a", 0, 0.1665, 0.3164], ["Se", "4a", 0, 0.1693, 0.6607], ["Se", "4a", 0, 0.4864, 0.853], ["O", "4a", 0, 0.0633, 0.7814], ["O", "4a", 0, 0.35, 0.4208], ["O", "8b", 0.2286, 0.3962, 0.9266], ["O", "8b", 0.2477, 0.2791, 0.6849]], "relaxed_in": "r²SCAN+U (U = 2.4 eV on Ni)", "starting_structure": "a measured one from the Crystallography Open Database"}, "ground_state": {"method": "r²SCAN+U", "program": "dft", "energy_above_hull_meV_per_atom": 6, "magnetic_order": "antiferromagnetic"}, "notes_on_the_results": {"notes": ["The remaining notes are on the crystal's structure and ground state.", "The crystal lies 6 meV per atom above another structure of this formula, a measured one (COD 4342415) in space group Pnma.", "The ground state's band edges weren't searched for again with spin–orbit coupling, so its gap with that may be too wide."]}, "run_times": {"this_property": ["HSE06 single point (40 atoms, 4 k-points, spin-polarised): 50 s on 16 vCPUs (AMD EPYC).", "HSE06 DFPT permittivity and Born charges with their ground state (40 atoms, 4 k-points, further k-points of its own for the field's response, spin-polarised): 19 min on 32 vCPUs (Intel Xeon).", "Together these used 10 vCPU-hours."]}}